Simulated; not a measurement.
{"formula": "CuGaGe13Si17", "space_group": "Pm", "property": "plasma frequency and Fermi velocity", "method": {"name": "r²SCAN", "program": "The DFT code and BoltzTraP2 26.3.1", "known_error": "In our tests on 28 metals, its plasma frequencies missed the measured ones by 13% in the median and were mostly too high, most of all in the magnets Fe and FeSn, at 1.7 and 2.6 times the measured."}, "notes": ["BoltzTraP2 interpolated the bands from 624 irreducible k-points. The sums over the Fermi surface are at 300 K, without spin–orbit coupling. The plasma frequency is Drude's, unscreened. All electrons are taken to have one mean free path λ, which isn't calculated. Correlations that make electrons heavier are left out."], "values": {"plasma_frequency_eV": 1.46, "rms_fermi_velocity_1e5_m_per_s": 4.11, "resistivity_times_mean_free_path_1e-16_ohm_m2": 108, "lowest_plasma_frequency_eV": 0.24, "highest_plasma_frequency_eV": 2.36, "resistivity_times_mean_free_path_along_best_axis_1e-16_ohm_m2": 43.2, "resistivity_times_mean_free_path_along_worst_axis_1e-16_ohm_m2": null}, "structure": {"cell": {"a": 5.546, "b": 3.906, "c": 31.129, "beta": 90.96}, "sites": [["Cu", "1a", 0.0029, 0, -0.0037], ["Ga", "1a", 0.2263, 0, 0.0641], ["Ge", "1a", -0.0133, 0, 0.2547], ["Ge", "1a", 0.0221, 0, 0.5041], ["Ge", "1a", 0.0457, 0, 0.7566], ["Ge", "1a", 0.2293, 0, 0.1896], ["Ge", "1a", 0.2527, 0, 0.3184], ["Ge", "1a", 0.2769, 0, 0.5692], ["Ge", "1a", 0.3019, 0, 0.8216], ["Ge", "1b", 0.5288, 0.5, 0.6922], ["Ge", "1b", 0.4898, 0.5, 0.1915], ["Ge", "1b", 0.555, 0.5, 0.9447], ["Ge", "1b", 0.4986, 0.5, 0.063], ["Ge", "1b", 0.7598, 0.5, 0.5043], ["Ge", "1b", 0.7841, 0.5, 0.7573], ["Si", "1a", 0.0237, 0, 0.6312], ["Si", "1a", 0.0013, 0, 0.3806], ["Si", "1a", 0.0508, 0, 0.8844], ["Si", "1a", 0.2781, 0, 0.6924], ["Si", "1a", 0.2638, 0, 0.4409], ["Si", "1a", 0.3038, 0, 0.9462], ["Si", "1a", 0.9716, 0, 0.127], ["Si", "1b", 0.5067, 0.5, 0.4407], ["Si", "1b", 0.5044, 0.5, 0.318], ["Si", "1b", 0.5277, 0.5, 0.5687], ["Si", "1b", 0.5526, 0.5, 0.8217], ["Si", "1b", 0.7369, 0.5, 0.2554], ["Si", "1b", 0.7324, 0.5, 0.1284], ["Si", "1b", 0.7575, 0.5, 0.3799], ["Si", "1b", 0.7819, 0.5, 0.6301], ["Si", "1b", 0.8092, 0.5, 0.8824], ["Si", "1b", 0.8005, 0.5, 0.0097]], "relaxed_in": "r²SCAN", "starting_structure": "a calculated one from the Open Quantum Materials Database"}, "ground_state": {"method": "r²SCAN", "program": "dft", "energy_above_hull_meV_per_atom": 73, "magnetic_order": "none"}, "notes_on_the_results": {"notes": ["The plasma frequency is 2.36 eV along b, 0.88 along a and 0.24 normal to the ab plane, with a root mean square of 1.46. On their own k-mesh, these sums have 0.10 states per eV and atom at the Fermi level.", "The resistivity times λ is 43.2 × 10⁻¹⁶ Ω m² along b, 225 along a and 3500 normal to the ab plane, with a harmonic mean of 108. A product of over 999 isn't given as a value, since it is only rough, and the k-mesh's noise can make it far too low."]}, "run_times": {"this_property": ["r²SCAN single point with band energies, 7 runs (32 atoms, 60 k-points): from 62 s (bands at 35 k-points) to 6.4 min (bands at 624 k-points) on 16 vCPUs, summing to 21 min.", "BoltzTraP2, band interpolation and Boltzmann transport, 4 runs (32 atoms, 8 bands): from 3 s (35 irreducible k-points) to 6 s (624 irreducible k-points) on 4 vCPUs (AMD EPYC), summing to 15 s.", "Together these used 5.5 vCPU-hours."]}}